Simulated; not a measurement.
{"formula": "Ag2GaAlTe4", "space_group": "I-4", "property": "point defect", "of": {"defect": "Te vacancy"}, "method": {"name": "r²SCAN+rVV10 supercell at one k-point, searched from several starting structures in PBEsol, corrected for its size, and set against HSE06's band edges", "program": "VASP 6.6.1, with our DFT code for the band edges and the permittivity, and pydefect 0.10.1 for the correction", "known_error": "Seven anion vacancies' levels were 0.6 eV from measured ones on average; formation energies were 0.5 eV off for Schottky and Frenkel pairs, nearly all in halides, and a like calculation of neutral oxygen vacancies was 0.8 eV off."}, "notes": ["Charges from +2 to −4 were calculated, in a supercell of 48 atoms whose images lie 11.7 Å apart. There, at one mean-value k-point, away from Γ, VASP relaxed 19 defect structures with PBEsol, and then, with r²SCAN+rVV10, the best at each charge that the defect held. A relaxation stops, often at its first step in the second functional, once it is predicted to gain under 4 meV more in the first or 8 meV in the second, and that gain is counted. One that runs out of steps may have up to 50 meV left. The size correction (after Kumagai and Oba) uses a static permittivity of 10.6 to 10.8 by axis.", "The remaining notes are on the crystal's structure and ground state.", "r²SCAN+rVV10 puts Cu's and Ag's filled d levels too high, so such a compound's gap is typically 0.6 to 1.1 eV too narrow, and can close.", "With spin–orbit coupling a gap in r²SCAN+rVV10 is usually too narrow, so it needn't be nearer the real one than the gap without."], "caution": "Some of these results are doubtful; see the notes after them.", "structure": {"cell": {"a": 6.339, "c": 12.021}, "sites": [["Ag", "2a", 0, 0, 0], ["Ag", "2c", 0, 0.5, 0.25], ["Ga", "2b", 0, 0, 0.5], ["Al", "2d", 0, 0.5, 0.75], ["Te", "8g", 0.2305, 0.25, 0.6254]], "relaxed_in": "r²SCAN+rVV10", "starting_structure": "a calculated one from the Open Quantum Materials Database"}, "values": {"host_band_gap_eV": 1.64, "stable_charges": [2, 0, -1, -2], "transition_levels": [{"charges": "+2/0", "above_valence_band_eV": 0.29, "below_conduction_band_eV": 1.36}, {"charges": "0/-1", "above_valence_band_eV": 0.56, "below_conduction_band_eV": 1.08}, {"charges": "-1/-2", "above_valence_band_eV": 1.13, "below_conduction_band_eV": 0.51}], "formation_energy_with_fermi_level_at_valence_band_top_eV": {"+2": 1.86, "+1": 2.56, "0": 2.44, "-1": 2.99, "-2": 4.12, "-3": 6.04, "-4": 7.96}, "formation_energy_with_fermi_level_in_mid_gap_eV": 2.17, "growth_for_these_energies": {"favours_the_defect": "most", "chemical_potentials_from_elements_at_0_K_eV": {"Te": -0.37}, "in_equilibrium_with": ["elemental Ag", "solid AgAlTe₂ from the Materials Project", "solid GaTe from the Materials Project"]}, "opposite_growth": {"chemical_potentials_from_elements_at_0_K_eV": {"Te": 0.0}, "in_equilibrium_with": ["elemental Te"], "adds_to_formation_energy_eV": 0.37}, "unpaired_electrons": {"+2": 0, "0": 0, "-1": 1, "-2": 0}, "capture_of_a_carrier": {"charge_before": 2, "captures": "electron", "zero_phonon_line_eV": 0.95, "relaxation_energy_eV": 0.63, "mean_phonon_energy_meV": 9, "huang_rhys_factor": 71.3, "classical_barrier_to_nonradiative_capture_eV": 0.04, "emission_peak_if_radiative_eV": null, "emission_width_at_300_K_eV": null}}, "ground_state": {"method": "r²SCAN+rVV10", "program": "our DFT code", "energy_above_hull_meV_per_atom": 1, "magnetic_order": "none"}, "notes_on_the_results": {"notes": ["Aligned by the mean electrostatic potential, HSE06's valence-band top lies 0.29 eV below r²SCAN+rVV10's, and its conduction-band bottom 0.18 eV above r²SCAN+rVV10's, whose gap is 1.18 eV with the supercell's settings. These values leave out spin–orbit coupling, which narrows the ground state's gap by 0.17 eV. Unless it is said below, a deep level stays put while those edges move, so its depth changes by that edge's shift.", "The level (+2/0) takes more than one electron at once (negative U), and there the charge +1 lies 0.41 eV higher.", "At a charge of +2, its nearest Al (at first 2.62 Å away) moves about 0.8 Å outwards, its nearest Ga (at first 2.63 Å away) moves about 0.75 Å outwards, and its 2 nearest Ag (at first 2.77 Å away) move about 0.65 Å outwards. At a charge of 0, its nearest Al (at first 2.62 Å away) moves about 0.4 Å inwards, its nearest Ga (at first 2.63 Å away) moves about 0.7 Å inwards, and its 2 nearest Ag (at first 2.77 Å away) move about 0.6 Å outwards. At a charge of −1, with one unpaired electron and 33% of the atoms' spin on one Ga and one Te, one Ag atom nearby moves 1.5 Å towards the site, and then has 1 Ag at 2.71 Å, 1 Ga at 2.77 Å, 1 Al at 2.80 Å and 1 Te at 2.97 Å, while one other Ag atom moves 1.5 Å towards the site. At a charge of −2, one Ag atom nearby moves 1.5 Å towards the site, and then has 1 Al at 2.65 Å, 1 Ag at 2.72 Å, 2 Te at 2.96 to 3.11 Å and 1 Ga at 3.02 Å, while one other Ag atom moves 1.5 Å towards the site.", "At a charge of −4 it or the atoms near it can rearrange, but the best such structure that was found misses being stable by 0.56 eV where it comes nearest: one Ag atom nearby moves 1.9 Å towards the site, and then has 1 Ga at 2.55 Å, 1 Al at 2.56 Å, 1 Ag at 2.83 Å and 2 Te at 3.02 to 3.09 Å.", "At a charge of +2 the defect can capture an electron from the conduction-band bottom, which frees 0.95 eV. The atoms then move, by 12.2 amu^½ Å in mass-weighted distance, and give 0.63 eV to phonons, so the emission peaks at 0.32 eV. Of that relaxation, 0.08 eV is the correction for the cell's size, mostly for the ions' polarisation beyond it. The motion and its forces are only those within the cell. By the forces that set off that motion, the phonons' mean energy is 9 meV, and so the Huang–Rhys factor is 71. That makes the band 0.18 eV wide at half its height in the cold, and 0.43 eV at 300 K. The two states' parabolas cross 0.04 eV up, which is the classical barrier to capture without light. Any error in HSE06's gap passes into these energies. This capture is at the level (+2/+1), 0.70 eV above the valence-band top and 0.95 eV below the conduction-band bottom. That isn't among the levels above, since the state at a charge of +1 misses being stable by 0.41 eV where it comes nearest. In that state, with one unpaired electron and 36% of the atoms' spin on one Ga, one Ga atom nearby moves 1.7 Å away from the site, and then has 3 Te at 2.67 to 2.72 Å and 1 Ag at 2.94 Å. Stiff modes rule the phonons' mean energy, so the Huang–Rhys factor is a lower bound. By these energies so much of what the capture frees goes to phonons that it would hardly give light, so its peak and width are only for information. In our tests in GaN, this method's emission peaks were 0.15 to 0.9 eV too low.", "That near the valence-band top, and at so high a charge, (+2/0) may not lie in the gap at all, given the error of the correction for the cell's size.", "The size correction reaches 2.5 eV, so the energy at a charge of −3 and −4 is less sure. The level (+2/0) lies inside r²SCAN's own valence band, and would leave the gap if it moved with that edge to HSE06's. Only the nearest neighbours are listed, so longer bonds may be left out."]}, "run_times": {"this_property": ["Our DFT code, r²SCAN single point, 2 runs (8 atoms): 11 s (36 k-points) and 14 s (144 k-points) on 4 vCPUs.", "Our DFT code, r²SCAN single point with band energies, 3 runs (8 atoms): from 9 s (75 k-points, bands at 4 k-points) to 19 s (36 k-points, bands at 62 k-points) on 4 vCPUs (AMD EPYC), summing to 39 s.", "Our DFT code, HSE06 single point with band energies (8 atoms, 75 k-points, bands at 4 k-points): 2.1 min on 16 vCPUs (AMD EPYC).", "Our DFT code, r²SCAN DFPT Γ-point phonons, permittivity and Born charges with their ground state (8 atoms, 5×5×5 k-mesh, 7×7×7 k-mesh for the density and further k-points of its own for the field's response): 86 s on 16 vCPUs (AMD EPYC).", "pydefect, finite-size charge corrections, 24 runs: 2 to 3 s each on 4 vCPUs, summing to 49 s.", "Its runs, timed or not, include those on the perfect crystal, and any on an element, but not those behind its hull of competing phases."]}}